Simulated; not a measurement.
{"material": "amorphous Hf₀.₅Ti₀.₅O₁.₇₁N₀.₁₉ on 4H-SiC", "family": "amorphous insulators on GaN and silicon carbide", "design": {"channel": "4H-SiC", "host": "Hf", "guest": "Ti", "share": 0.5, "nitrogen": 0.1}, "what": "one periodic stack of amorphous Hf₀.₅Ti₀.₅O₁.₇₁N₀.₁₉ and 4H-SiC(0001), with two interfaces", "formula": "Hf17Ti17C120H24N8O68Si120", "method": "Quenched from the melt with the learned potential PET-MAD, and partly relaxed in r²SCAN with the channel's inner planes held. The barriers use this stack's line-up, HSE06 edges for the channel, and dielectric-dependent PBE0 edges for the vibrating glass. The channel is two mirrored halves, whose backs are capped with hydrogen and face each other across a gap.", "check_against_measurements": {"summary": "Barriers for holes were compared with 18 photoemission values from three groups, mostly of simple oxides on GaN. A change of insulator within one group's values was 0.63 eV off, against 1.03 eV for predicting no change, but among the metal oxides alone it was hardly better than predicting no change. Barriers for electrons failed the same check (1.6 eV off, no better than no change), and oxynitrides, the interface's own dipole and the other properties are unchecked.", "properties": {"barrier for holes": {"bar": "missed, with an error in a change of 0.63 eV, where 0.5 was allowed and predicting no change gives 1.03", "least_change_taken_as_resolved": "0.65 eV"}}, "failed": {"barrier for electrons": "an error in a change of 1.63 eV, against a bar of 0.50 and 1.60 for predicting no change"}}, "known_limit": "Against 12 measured cases on GaN and SiC, ten of this method's conduction edges were within about 0.8 eV, as often high as low. MgO's was about 3 eV too low, and that of an oxide of Al and Ti 1.5 eV too high. So a change in the barrier for electrons between insulators was no better than predicting none.", "caveats": ["By our own rule, a cell is partly crystallised if its cations' strongest Bragg peak is over half a perfect crystal's. Glassy ones have 0.15 to 0.4 of it, and some lie between.", "The hybrid's gaps of these glasses can miss those of real films by about 2 eV either way. Silica's is 9.9 eV against a measured 8.9 (Afanas'ev and Stesmans, 2000), and MgO's barriers on GaN are 2.3 eV for holes and 0.1 for electrons, against a measured 1.2 and 2.8 (Supardan and colleagues, 2019)."], "against_photoemission": "This very pair wasn't compared. In the check's Al₂Hf₂O₇ on 4H-SiC, the insulator's conduction edge over the channel's valence edge is 0.24 eV below one group's measured value, and the barrier for holes is 1.01 eV above one group's measured value. In the check's HfO₂ on 4H-SiC, the insulator's conduction edge over the channel's valence edge is 0.23 eV above one group's measured value, and the barrier for holes is 0.57 eV above one group's measured value. Nitrogen moves the valence edge, and this design may miss by another amount.", "quench_ps": 14.1, "partly_crystallised": false, "strongest_bragg_peak_of_the_cations": 0.366, "barriers_ev": {"electrons": -0.149, "holes": 1.319}, "r2scan_gap_at_one_k_point_ev": 1.138, "largest_force_left_ev_angstrom": 0.068, "structure_from_learned_potential": {"lattice_angstrom": [[9.228, 5.328, 0.0], [-9.228, 5.328, 0.0], [0.0, 0.0, 43.303]], "sites_fractional": [["Si", 0.9956, 0.5051, 0.6336], ["Si", 0.1646, 0.842, 0.6335], ["Si", 0.9988, 0.01, 0.6336], ["Si", 0.1673, 0.341, 0.6344], ["Si", 0.3328, 0.67, 0.6328], ["Si", 0.3311, 0.1736, 0.6318], ["Si", 0.5003, 0.5059, 0.6329], ["Si", 0.6634, 0.8421, 0.635], ["Si", 0.4998, 0.0066, 0.6327], ["Si", 0.6639, 0.3402, 0.6327], ["Si", 0.8335, 0.6765, 0.6325], ["Si", 0.8327, 0.1748, 0.6346], ["C", 0.1647, 0.6719, 0.6198], ["C", 0.3332, 0.0057, 0.6184], ["C", 0.1644, 0.1736, 0.6186], ["C", 0.3326, 0.5031, 0.6184], ["C", 0.4982, 0.8388, 0.6188], ["C", 0.4987, 0.3393, 0.6177], ["C", 0.6658, 0.6751, 0.6192], ["C", 0.8311, 0.0069, 0.6196], ["C", 0.6672, 0.1728, 0.6186], ["C", 0.8315, 0.5075, 0.6184], ["C", 0.9987, 0.842, 0.6183], ["C", 0.9999, 0.3391, 0.6195], ["Si", 0.1661, 0.6674, 0.5754], ["Si", 0.3334, 0.0007, 0.5748], ["Si", 0.166, 0.168, 0.5749], ["Si", 0.3328, 0.4998, 0.5749], ["Si", 0.4999, 0.8343, 0.575], ["Si", 0.4999, 0.3344, 0.5746], ["Si", 0.6665, 0.6685, 0.5751], ["Si", 0.8327, 0.0011, 0.5754], ["Si", 0.667, 0.1676, 0.575], ["Si", 0.8331, 0.5014, 0.5748], ["Si", 0.9997, 0.835, 0.5748], ["Si", 1.0, 0.334, 0.5753], ["C", 0.1667, 0.5, 0.5603], ["C", 0.3333, 0.8333, 0.5603], ["C", 0.1667, 1.0, 0.5603], ["C", 0.3333, 0.3333, 0.5603], ["C", 0.5, 0.6667, 0.5603], ["C", 0.5, 0.1667, 0.5603], ["C", 0.6667, 0.5, 0.5603], ["C", 0.8333, 0.8333, 0.5603], ["C", 0.6667, 1.0, 0.5603], ["C", 0.8333, 0.3333, 0.5603], ["C", 0.0, 0.6667, 0.5603], ["C", 0.0, 0.1667, 0.5603], ["Si", 0.1667, 0.5, 0.5166], ["Si", 0.3333, 0.8333, 0.5166], ["Si", 0.1667, 1.0, 0.5166], ["Si", 0.3333, 0.3333, 0.5166], ["Si", 0.5, 0.6667, 0.5166], ["Si", 0.5, 0.1667, 0.5166], ["Si", 0.6667, 0.5, 0.5166], ["Si", 0.8333, 0.8333, 0.5166], ["Si", 0.6667, 1.0, 0.5166], ["Si", 0.8333, 0.3333, 0.5166], ["Si", 0.0, 0.6667, 0.5166], ["Si", 0.0, 0.1667, 0.5166], ["C", 0.1667, 0.6667, 0.502], ["C", 0.3333, 0.0, 0.502], ["C", 0.1667, 0.1667, 0.502], ["C", 0.3333, 0.5, 0.502], ["C", 0.5, 0.8333, 0.502], ["C", 0.5, 0.3333, 0.502], ["C", 0.6667, 0.6667, 0.502], ["C", 0.8333, 0.0, 0.502], ["C", 0.6667, 0.1667, 0.502], ["C", 0.8333, 0.5, 0.502], ["C", 0.0, 0.8333, 0.502], ["C", 0.0, 0.3333, 0.502], ["Si", 0.1667, 0.6667, 0.4584], ["Si", 0.3333, 0.0, 0.4584], ["Si", 0.1667, 0.1667, 0.4584], ["Si", 0.3333, 0.5, 0.4584], ["Si", 0.5, 0.8333, 0.4584], ["Si", 0.5, 0.3333, 0.4584], ["Si", 0.6667, 0.6667, 0.4584], ["Si", 0.8333, 0.0, 0.4584], ["Si", 0.6667, 0.1667, 0.4584], ["Si", 0.8333, 0.5, 0.4584], ["Si", 0.0, 0.8333, 0.4584], ["Si", 0.0, 0.3333, 0.4584], ["C", 1.0, 0.5, 0.444], ["C", 0.1667, 0.8333, 0.444], ["C", 0.0, 0.0, 0.444], ["C", 0.1667, 0.3333, 0.444], ["C", 0.3333, 0.6667, 0.444], ["C", 0.3333, 0.1667, 0.444], ["C", 0.5, 0.5, 0.444], ["C", 0.6667, 0.8333, 0.444], ["C", 0.5, 1.0, 0.444], ["C", 0.6667, 0.3333, 0.444], ["C", 0.8333, 0.6667, 0.444], ["C", 0.8333, 0.1667, 0.444], ["Si", 1.0, 0.5, 0.4003], ["Si", 0.1667, 0.8333, 0.4003], ["Si", 0.0, 0.0, 0.4003], ["Si", 0.1667, 0.3333, 0.4003], ["Si", 0.3333, 0.6667, 0.4003], ["Si", 0.3333, 0.1667, 0.4003], ["Si", 0.5, 0.5, 0.4003], ["Si", 0.6667, 0.8333, 0.4003], ["Si", 0.5, 1.0, 0.4003], ["Si", 0.6667, 0.3333, 0.4003], ["Si", 0.8333, 0.6667, 0.4003], ["Si", 0.8333, 0.1667, 0.4003], ["C", 0.1667, 0.6667, 0.3857], ["C", 0.3333, 0.0, 0.3857], ["C", 0.1667, 0.1667, 0.3857], ["C", 0.3333, 0.5, 0.3857], ["C", 0.5, 0.8333, 0.3857], ["C", 0.5, 0.3333, 0.3857], ["C", 0.6667, 0.6667, 0.3857], ["C", 0.8333, 0.0, 0.3857], ["C", 0.6667, 0.1667, 0.3857], ["C", 0.8333, 0.5, 0.3857], ["C", 0.0, 0.8333, 0.3857], ["C", 0.0, 0.3333, 0.3857], ["H", 0.1667, 0.6667, 0.361], ["H", 0.3333, 0.0, 0.361], ["H", 0.1667, 0.1667, 0.361], ["H", 0.3333, 0.5, 0.361], ["H", 0.5, 0.8333, 0.361], ["H", 0.5, 0.3333, 0.361], ["H", 0.6667, 0.6667, 0.361], ["H", 0.8333, 0.0, 0.361], ["H", 0.6667, 0.1667, 0.361], ["H", 0.8333, 0.5, 0.361], ["H", 0.0, 0.8333, 0.361], ["H", 0.0, 0.3333, 0.361], ["Si", 0.0022, 0.5005, 0.0029], ["Si", 0.1688, 0.8341, 0.9999], ["Si", 0.9977, 0.9976, 0.9992], ["Si", 0.166, 0.337, 0.9987], ["Si", 0.3349, 0.6643, 1.0], ["Si", 0.3374, 0.1657, 0.9995], ["Si", 0.5034, 0.4997, 0.0006], ["Si", 0.6662, 0.8304, 0.0007], ["Si", 0.4965, 0.9924, 0.9988], ["Si", 0.6708, 0.3312, 0.0004], ["Si", 0.8351, 0.6646, 0.0017], ["Si", 0.8341, 0.1619, 0.9991], ["C", 0.1701, 0.6677, 0.0149], ["C", 0.3351, 0.9989, 0.0148], ["C", 0.1675, 0.1672, 0.0123], ["C", 0.3354, 0.4987, 0.0143], ["C", 0.4999, 0.8305, 0.0145], ["C", 0.5032, 0.3327, 0.014], ["C", 0.6689, 0.666, 0.0152], ["C", 0.8327, 0.9971, 0.0149], ["C", 0.6653, 0.1609, 0.013], ["C", 0.8344, 0.4987, 0.0159], ["C", 0.0015, 0.833, 0.0142], ["C", 0.998, 0.3304, 0.0148], ["Si", 0.1678, 0.6674, 0.0584], ["Si", 0.3339, 0.9998, 0.058], ["Si", 0.1667, 0.1669, 0.0572], ["Si", 0.3336, 0.4998, 0.058], ["Si", 0.4999, 0.8331, 0.0581], ["Si", 0.5005, 0.3331, 0.0579], ["Si", 0.667, 0.6668, 0.0585], ["Si", 0.8333, 0.9996, 0.0581], ["Si", 0.6661, 0.1652, 0.0575], ["Si", 0.8332, 0.4997, 0.0589], ["Si", 0.0004, 0.8337, 0.058], ["Si", 0.9994, 0.3322, 0.0582], ["C", 0.1667, 0.5, 0.0726], ["C", 0.3333, 0.8333, 0.0726], ["C", 0.1667, 1.0, 0.0726], ["C", 0.3333, 0.3333, 0.0726], ["C", 0.5, 0.6667, 0.0726], ["C", 0.5, 0.1667, 0.0726], ["C", 0.6667, 0.5, 0.0726], ["C", 0.8333, 0.8333, 0.0726], ["C", 0.6667, 1.0, 0.0726], ["C", 0.8333, 0.3333, 0.0726], ["C", 0.0, 0.6667, 0.0726], ["C", 0.0, 0.1667, 0.0726], ["Si", 0.1667, 0.5, 0.1163], ["Si", 0.3333, 0.8333, 0.1163], ["Si", 0.1667, 1.0, 0.1163], ["Si", 0.3333, 0.3333, 0.1163], ["Si", 0.5, 0.6667, 0.1163], ["Si", 0.5, 0.1667, 0.1163], ["Si", 0.6667, 0.5, 0.1163], ["Si", 0.8333, 0.8333, 0.1163], ["Si", 0.6667, 1.0, 0.1163], ["Si", 0.8333, 0.3333, 0.1163], ["Si", 0.0, 0.6667, 0.1163], ["Si", 0.0, 0.1667, 0.1163], ["C", 0.1667, 0.6667, 0.1309], ["C", 0.3333, 0.0, 0.1309], ["C", 0.1667, 0.1667, 0.1309], ["C", 0.3333, 0.5, 0.1309], ["C", 0.5, 0.8333, 0.1309], ["C", 0.5, 0.3333, 0.1309], ["C", 0.6667, 0.6667, 0.1309], ["C", 0.8333, 0.0, 0.1309], ["C", 0.6667, 0.1667, 0.1309], ["C", 0.8333, 0.5, 0.1309], ["C", 0.0, 0.8333, 0.1309], ["C", 0.0, 0.3333, 0.1309], ["Si", 0.1667, 0.6667, 0.1744], ["Si", 0.3333, 0.0, 0.1744], ["Si", 0.1667, 0.1667, 0.1744], ["Si", 0.3333, 0.5, 0.1744], ["Si", 0.5, 0.8333, 0.1744], ["Si", 0.5, 0.3333, 0.1744], ["Si", 0.6667, 0.6667, 0.1744], ["Si", 0.8333, 0.0, 0.1744], ["Si", 0.6667, 0.1667, 0.1744], ["Si", 0.8333, 0.5, 0.1744], ["Si", 0.0, 0.8333, 0.1744], ["Si", 0.0, 0.3333, 0.1744], ["C", 1.0, 0.5, 0.1889], ["C", 0.1667, 0.8333, 0.1889], ["C", 0.0, 0.0, 0.1889], ["C", 0.1667, 0.3333, 0.1889], ["C", 0.3333, 0.6667, 0.1889], ["C", 0.3333, 0.1667, 0.1889], ["C", 0.5, 0.5, 0.1889], ["C", 0.6667, 0.8333, 0.1889], ["C", 0.5, 1.0, 0.1889], ["C", 0.6667, 0.3333, 0.1889], ["C", 0.8333, 0.6667, 0.1889], ["C", 0.8333, 0.1667, 0.1889], ["Si", 1.0, 0.5, 0.2326], ["Si", 0.1667, 0.8333, 0.2326], ["Si", 0.0, 0.0, 0.2326], ["Si", 0.1667, 0.3333, 0.2326], ["Si", 0.3333, 0.6667, 0.2326], ["Si", 0.3333, 0.1667, 0.2326], ["Si", 0.5, 0.5, 0.2326], ["Si", 0.6667, 0.8333, 0.2326], ["Si", 0.5, 1.0, 0.2326], ["Si", 0.6667, 0.3333, 0.2326], ["Si", 0.8333, 0.6667, 0.2326], ["Si", 0.8333, 0.1667, 0.2326], ["C", 0.1667, 0.6667, 0.2471], ["C", 0.3333, 0.0, 0.2471], ["C", 0.1667, 0.1667, 0.2471], ["C", 0.3333, 0.5, 0.2471], ["C", 0.5, 0.8333, 0.2471], ["C", 0.5, 0.3333, 0.2471], ["C", 0.6667, 0.6667, 0.2471], ["C", 0.8333, 0.0, 0.2471], ["C", 0.6667, 0.1667, 0.2471], ["C", 0.8333, 0.5, 0.2471], ["C", 0.0, 0.8333, 0.2471], ["C", 0.0, 0.3333, 0.2471], ["H", 0.1667, 0.6667, 0.2719], ["H", 0.3333, 0.0, 0.2719], ["H", 0.1667, 0.1667, 0.2719], ["H", 0.3333, 0.5, 0.2719], ["H", 0.5, 0.8333, 0.2719], ["H", 0.5, 0.3333, 0.2719], ["H", 0.6667, 0.6667, 0.2719], ["H", 0.8333, 0.0, 0.2719], ["H", 0.6667, 0.1667, 0.2719], ["H", 0.8333, 0.5, 0.2719], ["H", 0.0, 0.8333, 0.2719], ["H", 0.0, 0.3333, 0.2719], ["O", 0.9247, 0.7151, 0.8026], ["Ti", 0.1173, 0.4566, 0.752], ["Ti", 0.6631, 0.6432, 0.9369], ["Ti", 0.1834, 0.24, 0.8838], ["Hf", 0.8564, 0.9321, 0.7589], ["Hf", 0.791, 0.4566, 0.871], ["O", 0.977, 0.9892, 0.9616], ["Hf", 0.2499, 0.1061, 0.7587], ["O", 0.175, 0.8462, 0.9623], ["O", 0.5394, 0.1223, 0.837], ["O", 0.15, 0.6407, 0.7779], ["Hf", 0.0115, 0.8592, 0.7012], ["O", 0.7207, 0.5231, 0.9132], ["O", 0.688, 0.2604, 0.8898], ["O", 0.5044, 0.1735, 0.7859], ["O", 0.8357, 0.1844, 0.6735], ["O", 0.6356, 0.4046, 0.8355], ["O", 0.9573, 0.4878, 0.9095], ["N", 0.0599, 0.0393, 0.7329], ["O", 0.1598, 0.3671, 0.9623], ["Ti", 0.4055, 0.4385, 0.758], ["O", 0.3533, 0.1591, 0.9624], ["O", 0.0237, 0.0097, 0.7944], ["N", 0.22, 0.3557, 0.7372], ["O", 0.4899, 0.8817, 0.7265], ["N", 0.2425, 0.6076, 0.7263], ["O", 0.3392, 0.6565, 0.6698], ["O", 0.2124, 0.0986, 0.9054], ["O", 0.086, 0.24, 0.8466], ["O", 0.3316, 0.1781, 0.6692], ["Hf", 0.262, 0.8036, 0.7439], ["O", 0.7966, 0.337, 0.7836], ["O", 0.8079, 0.7695, 0.7266], ["Hf", 0.2986, 0.0001, 0.9323], ["O", 0.8293, 0.6488, 0.9634], ["O", 0.9692, 0.4888, 0.6711], ["Hf", 0.6271, 0.0674, 0.874], ["O", 0.2968, 0.6911, 0.9061], ["O", 0.2789, 0.5943, 0.8366], ["N", 0.6558, 0.819, 0.9602], ["O", 0.8299, 0.8216, 0.9107], ["O", 0.9783, 0.0963, 0.9021], ["O", 0.5093, 0.9217, 0.7934], ["Ti", 0.322, 0.5298, 0.7009], ["O", 0.9638, 0.3351, 0.7261], ["Ti", 0.0763, 0.8821, 0.8156], ["Ti", 0.6949, 0.7427, 0.874], ["O", 0.0002, 0.0247, 0.6719], ["O", 0.8401, 0.145, 0.9614], ["Ti", 0.0243, 0.9256, 0.8928], ["O", 0.82, 0.0659, 0.789], ["O", 0.4208, 0.9769, 0.899], ["O", 0.1391, 0.8349, 0.8989], ["O", 0.4982, 0.5781, 0.7257], ["O", 0.4486, 0.8626, 0.8508], ["O", 0.5581, 0.6224, 0.8422], ["Hf", 0.9126, 0.058, 0.8306], ["O", 0.8088, 0.0347, 0.7254], ["O", 0.3495, 0.3232, 0.8562], ["Ti", 0.6335, 0.9795, 0.7022], ["O", 0.6649, 0.9698, 0.9121], ["O", 0.6558, 0.8578, 0.6729], ["Hf", 0.1549, 0.5091, 0.9317], ["O", 0.9544, 0.4992, 0.843], ["Ti", 0.8372, 0.4901, 0.9407], ["Hf", 0.6505, 0.3378, 0.7566], ["Ti", 0.1089, 0.5705, 0.8175], ["Hf", 0.2625, 0.3993, 0.8216], ["Ti", 0.8185, 0.3599, 0.6956], ["O", 0.4783, 0.9641, 0.9604], ["O", 0.2889, 0.0609, 0.8359], ["Hf", 0.6883, 0.1443, 0.8017], ["O", 0.0064, 0.5144, 0.965], ["N", 0.9992, 0.9374, 0.8528], ["Hf", 0.4676, 0.1629, 0.6972], ["O", 0.0741, 0.7581, 0.7285], ["O", 0.6172, 0.4947, 0.7741], ["O", 0.0956, 0.3977, 0.7978], ["O", 0.5246, 0.5146, 0.9628], ["O", 0.5555, 0.6748, 0.9073], ["N", 0.2318, 0.9274, 0.7835], ["N", 0.3322, 0.2864, 0.7932], ["Ti", 0.4384, 0.2461, 0.826], ["O", 0.8367, 0.6936, 0.6712], ["O", 0.5076, 0.0184, 0.6714], ["Ti", 0.8519, 0.0144, 0.9347], ["Ti", 0.5121, 0.8253, 0.9354], ["O", 0.1526, 0.8554, 0.6703], ["Hf", 0.5057, 0.7488, 0.8162], ["Ti", 0.2819, 0.8051, 0.8775], ["O", 0.653, 0.1931, 0.7226], ["Ti", 0.3674, 0.955, 0.8156], ["O", 0.3991, 0.5672, 0.788], ["O", 0.5083, 0.5136, 0.6708], ["O", 0.6993, 0.3401, 0.963], ["O", 0.1693, 0.3462, 0.6735], ["O", 0.7944, 0.1615, 0.842], ["O", 0.4477, 0.2909, 0.7335], ["Hf", 0.6732, 0.5841, 0.7034], ["O", 0.2, 0.3923, 0.9023], ["O", 0.7745, 0.4832, 0.7228], ["N", 0.6588, 0.3377, 0.6722], ["O", 0.698, 0.7811, 0.7934], ["Hf", 0.7138, 0.6094, 0.8124], ["O", 0.323, 0.0137, 0.7269], ["O", 0.7964, 0.6551, 0.8601], ["Hf", 0.0204, 0.1891, 0.7064], ["O", 0.7133, 0.9, 0.8523], ["O", 0.1871, 0.7843, 0.836], ["O", 0.3344, 0.6635, 0.9616]]}, "structure_after_r2scan": {"lattice_angstrom": [[9.228, 5.328, 0.0], [-9.228, 5.328, 0.0], [0.0, 0.0, 43.303]], "sites_fractional": [["Si", 0.996, 0.501, 0.6331], ["Si", 0.1651, 0.8379, 0.6329], ["Si", 0.9988, 0.0051, 0.6332], ["Si", 0.1673, 0.3367, 0.6339], ["Si", 0.3331, 0.6658, 0.6329], ["Si", 0.3315, 0.1698, 0.6315], ["Si", 0.5001, 0.5026, 0.6322], ["Si", 0.6639, 0.8389, 0.6343], ["Si", 0.4996, 0.0024, 0.6321], ["Si", 0.6636, 0.3377, 0.6332], ["Si", 0.8336, 0.672, 0.6318], ["Si", 0.8326, 0.1705, 0.6339], ["C", 0.1652, 0.6684, 0.6197], ["C", 0.3332, 0.0025, 0.6181], ["C", 0.1647, 0.1698, 0.6185], ["C", 0.3324, 0.4998, 0.6181], ["C", 0.4978, 0.8351, 0.6185], ["C", 0.4986, 0.3361, 0.6176], ["C", 0.6663, 0.6721, 0.619], ["C", 0.8318, 0.0036, 0.6193], ["C", 0.667, 0.1705, 0.6188], ["C", 0.8318, 0.5038, 0.6183], ["C", 0.9987, 0.8382, 0.6181], ["C", 0.0001, 0.3356, 0.6192], ["Si", 0.1663, 0.6667, 0.5753], ["Si", 0.3334, 0.0001, 0.5747], ["Si", 0.1661, 0.1673, 0.5749], ["Si", 0.3328, 0.4992, 0.5747], ["Si", 0.4996, 0.8335, 0.5749], ["Si", 0.5, 0.3338, 0.5745], ["Si", 0.6666, 0.668, 0.575], ["Si", 0.8329, 0.0005, 0.5753], ["Si", 0.667, 0.1675, 0.575], ["Si", 0.8328, 0.5004, 0.5748], ["Si", 0.9996, 0.8343, 0.5747], ["Si", 0.0001, 0.3334, 0.5752], ["C", 0.1667, 0.5, 0.5603], ["C", 0.3333, 0.8333, 0.5603], ["C", 0.1667, 1.0, 0.5603], ["C", 0.3333, 0.3333, 0.5603], ["C", 0.5, 0.6667, 0.5603], ["C", 0.5, 0.1667, 0.5603], ["C", 0.6667, 0.5, 0.5603], ["C", 0.8333, 0.8333, 0.5603], ["C", 0.6667, 1.0, 0.5603], ["C", 0.8333, 0.3333, 0.5603], ["C", 0.0, 0.6667, 0.5603], ["C", 0.0, 0.1667, 0.5603], ["Si", 0.1667, 0.5, 0.5166], ["Si", 0.3333, 0.8333, 0.5166], ["Si", 0.1667, 1.0, 0.5166], ["Si", 0.3333, 0.3333, 0.5166], ["Si", 0.5, 0.6667, 0.5166], ["Si", 0.5, 0.1667, 0.5166], ["Si", 0.6667, 0.5, 0.5166], ["Si", 0.8333, 0.8333, 0.5166], ["Si", 0.6667, 1.0, 0.5166], ["Si", 0.8333, 0.3333, 0.5166], ["Si", 0.0, 0.6667, 0.5166], ["Si", 0.0, 0.1667, 0.5166], ["C", 0.1667, 0.6667, 0.502], ["C", 0.3333, 0.0, 0.502], ["C", 0.1667, 0.1667, 0.502], ["C", 0.3333, 0.5, 0.502], ["C", 0.5, 0.8333, 0.502], ["C", 0.5, 0.3333, 0.502], ["C", 0.6667, 0.6667, 0.502], ["C", 0.8333, 0.0, 0.502], ["C", 0.6667, 0.1667, 0.502], ["C", 0.8333, 0.5, 0.502], ["C", 0.0, 0.8333, 0.502], ["C", 0.0, 0.3333, 0.502], ["Si", 0.1667, 0.6667, 0.4584], ["Si", 0.3333, 0.0, 0.4584], ["Si", 0.1667, 0.1667, 0.4584], ["Si", 0.3333, 0.5, 0.4584], ["Si", 0.5, 0.8333, 0.4584], ["Si", 0.5, 0.3333, 0.4584], ["Si", 0.6667, 0.6667, 0.4584], ["Si", 0.8333, 0.0, 0.4584], ["Si", 0.6667, 0.1667, 0.4584], ["Si", 0.8333, 0.5, 0.4584], ["Si", 0.0, 0.8333, 0.4584], ["Si", 0.0, 0.3333, 0.4584], ["C", 1.0, 0.5, 0.444], ["C", 0.1667, 0.8333, 0.444], ["C", 0.0, 0.0, 0.444], ["C", 0.1667, 0.3333, 0.444], ["C", 0.3333, 0.6667, 0.444], ["C", 0.3333, 0.1667, 0.444], ["C", 0.5, 0.5, 0.444], ["C", 0.6667, 0.8333, 0.444], ["C", 0.5, 1.0, 0.444], ["C", 0.6667, 0.3333, 0.444], ["C", 0.8333, 0.6667, 0.444], ["C", 0.8333, 0.1667, 0.444], ["Si", 1.0, 0.5, 0.4003], ["Si", 0.1667, 0.8333, 0.4003], ["Si", 0.0, 0.0, 0.4003], ["Si", 0.1667, 0.3333, 0.4003], ["Si", 0.3333, 0.6667, 0.4003], ["Si", 0.3333, 0.1667, 0.4003], ["Si", 0.5, 0.5, 0.4003], ["Si", 0.6667, 0.8333, 0.4003], ["Si", 0.5, 1.0, 0.4003], ["Si", 0.6667, 0.3333, 0.4003], ["Si", 0.8333, 0.6667, 0.4003], ["Si", 0.8333, 0.1667, 0.4003], ["C", 0.1667, 0.6667, 0.3857], ["C", 0.3333, 0.0, 0.3857], ["C", 0.1667, 0.1667, 0.3857], ["C", 0.3333, 0.5, 0.3857], ["C", 0.5, 0.8333, 0.3857], ["C", 0.5, 0.3333, 0.3857], ["C", 0.6667, 0.6667, 0.3857], ["C", 0.8333, 0.0, 0.3857], ["C", 0.6667, 0.1667, 0.3857], ["C", 0.8333, 0.5, 0.3857], ["C", 0.0, 0.8333, 0.3857], ["C", 0.0, 0.3333, 0.3857], ["H", 0.1667, 0.6667, 0.361], ["H", 0.3333, 0.0, 0.361], ["H", 0.1667, 0.1667, 0.361], ["H", 0.3333, 0.5, 0.361], ["H", 0.5, 0.8333, 0.361], ["H", 0.5, 0.3333, 0.361], ["H", 0.6667, 0.6667, 0.361], ["H", 0.8333, 0.0, 0.361], ["H", 0.6667, 0.1667, 0.361], ["H", 0.8333, 0.5, 0.361], ["H", 0.0, 0.8333, 0.361], ["H", 0.0, 0.3333, 0.361], ["Si", 0.0021, 0.4986, 0.0024], ["Si", 0.1676, 0.832, 0.9999], ["Si", 0.9974, 0.9953, 0.999], ["Si", 0.1661, 0.3345, 0.9986], ["Si", 0.3338, 0.6616, 0.9999], ["Si", 0.3368, 0.1636, 0.9992], ["Si", 0.5023, 0.4969, 0.0007], ["Si", 0.6664, 0.828, 0.0006], ["Si", 0.496, 0.9906, 0.9985], ["Si", 0.6701, 0.3291, 0.0002], ["Si", 0.8349, 0.6625, 0.0017], ["Si", 0.8338, 0.1598, 0.9987], ["C", 0.1694, 0.6658, 0.0146], ["C", 0.3345, 0.997, 0.0145], ["C", 0.1672, 0.1652, 0.0121], ["C", 0.3347, 0.4967, 0.0143], ["C", 0.4996, 0.8286, 0.0143], ["C", 0.5026, 0.3304, 0.0139], ["C", 0.6684, 0.6637, 0.0152], ["C", 0.8329, 0.9958, 0.0147], ["C", 0.6652, 0.1593, 0.0127], ["C", 0.8344, 0.4967, 0.0157], ["C", 0.0007, 0.8311, 0.0142], ["C", 0.9979, 0.3287, 0.0144], ["Si", 0.1677, 0.667, 0.0582], ["Si", 0.3338, 0.9995, 0.0579], ["Si", 0.1666, 0.1665, 0.0571], ["Si", 0.3334, 0.4993, 0.0579], ["Si", 0.4997, 0.8326, 0.058], ["Si", 0.5003, 0.3326, 0.0579], ["Si", 0.667, 0.6665, 0.0585], ["Si", 0.8332, 0.9993, 0.0581], ["Si", 0.666, 0.1648, 0.0574], ["Si", 0.8332, 0.4993, 0.0587], ["Si", 0.0002, 0.8333, 0.058], ["Si", 0.9992, 0.3318, 0.058], ["C", 0.1667, 0.5, 0.0726], ["C", 0.3333, 0.8333, 0.0726], ["C", 0.1667, 1.0, 0.0726], ["C", 0.3333, 0.3333, 0.0726], ["C", 0.5, 0.6667, 0.0726], ["C", 0.5, 0.1667, 0.0726], ["C", 0.6667, 0.5, 0.0726], ["C", 0.8333, 0.8333, 0.0726], ["C", 0.6667, 1.0, 0.0726], ["C", 0.8333, 0.3333, 0.0726], ["C", 0.0, 0.6667, 0.0726], ["C", 0.0, 0.1667, 0.0726], ["Si", 0.1667, 0.5, 0.1163], ["Si", 0.3333, 0.8333, 0.1163], ["Si", 0.1667, 1.0, 0.1163], ["Si", 0.3333, 0.3333, 0.1163], ["Si", 0.5, 0.6667, 0.1163], ["Si", 0.5, 0.1667, 0.1163], ["Si", 0.6667, 0.5, 0.1163], ["Si", 0.8333, 0.8333, 0.1163], ["Si", 0.6667, 1.0, 0.1163], ["Si", 0.8333, 0.3333, 0.1163], ["Si", 0.0, 0.6667, 0.1163], ["Si", 0.0, 0.1667, 0.1163], ["C", 0.1667, 0.6667, 0.1309], ["C", 0.3333, 0.0, 0.1309], ["C", 0.1667, 0.1667, 0.1309], ["C", 0.3333, 0.5, 0.1309], ["C", 0.5, 0.8333, 0.1309], ["C", 0.5, 0.3333, 0.1309], ["C", 0.6667, 0.6667, 0.1309], ["C", 0.8333, 0.0, 0.1309], ["C", 0.6667, 0.1667, 0.1309], ["C", 0.8333, 0.5, 0.1309], ["C", 0.0, 0.8333, 0.1309], ["C", 0.0, 0.3333, 0.1309], ["Si", 0.1667, 0.6667, 0.1744], ["Si", 0.3333, 0.0, 0.1744], ["Si", 0.1667, 0.1667, 0.1744], ["Si", 0.3333, 0.5, 0.1744], ["Si", 0.5, 0.8333, 0.1744], ["Si", 0.5, 0.3333, 0.1744], ["Si", 0.6667, 0.6667, 0.1744], ["Si", 0.8333, 0.0, 0.1744], ["Si", 0.6667, 0.1667, 0.1744], ["Si", 0.8333, 0.5, 0.1744], ["Si", 0.0, 0.8333, 0.1744], ["Si", 0.0, 0.3333, 0.1744], ["C", 1.0, 0.5, 0.1889], ["C", 0.1667, 0.8333, 0.1889], ["C", 0.0, 0.0, 0.1889], ["C", 0.1667, 0.3333, 0.1889], ["C", 0.3333, 0.6667, 0.1889], ["C", 0.3333, 0.1667, 0.1889], ["C", 0.5, 0.5, 0.1889], ["C", 0.6667, 0.8333, 0.1889], ["C", 0.5, 1.0, 0.1889], ["C", 0.6667, 0.3333, 0.1889], ["C", 0.8333, 0.6667, 0.1889], ["C", 0.8333, 0.1667, 0.1889], ["Si", 1.0, 0.5, 0.2326], ["Si", 0.1667, 0.8333, 0.2326], ["Si", 0.0, 0.0, 0.2326], ["Si", 0.1667, 0.3333, 0.2326], ["Si", 0.3333, 0.6667, 0.2326], ["Si", 0.3333, 0.1667, 0.2326], ["Si", 0.5, 0.5, 0.2326], ["Si", 0.6667, 0.8333, 0.2326], ["Si", 0.5, 1.0, 0.2326], ["Si", 0.6667, 0.3333, 0.2326], ["Si", 0.8333, 0.6667, 0.2326], ["Si", 0.8333, 0.1667, 0.2326], ["C", 0.1667, 0.6667, 0.2471], ["C", 0.3333, 0.0, 0.2471], ["C", 0.1667, 0.1667, 0.2471], ["C", 0.3333, 0.5, 0.2471], ["C", 0.5, 0.8333, 0.2471], ["C", 0.5, 0.3333, 0.2471], ["C", 0.6667, 0.6667, 0.2471], ["C", 0.8333, 0.0, 0.2471], ["C", 0.6667, 0.1667, 0.2471], ["C", 0.8333, 0.5, 0.2471], ["C", 0.0, 0.8333, 0.2471], ["C", 0.0, 0.3333, 0.2471], ["H", 0.1667, 0.6667, 0.2719], ["H", 0.3333, 0.0, 0.2719], ["H", 0.1667, 0.1667, 0.2719], ["H", 0.3333, 0.5, 0.2719], ["H", 0.5, 0.8333, 0.2719], ["H", 0.5, 0.3333, 0.2719], ["H", 0.6667, 0.6667, 0.2719], ["H", 0.8333, 0.0, 0.2719], ["H", 0.6667, 0.1667, 0.2719], ["H", 0.8333, 0.5, 0.2719], ["H", 0.0, 0.8333, 0.2719], ["H", 0.0, 0.3333, 0.2719], ["O", 0.9229, 0.6919, 0.8024], ["Ti", 0.1208, 0.4374, 0.7515], ["Ti", 0.661, 0.6348, 0.9373], ["Ti", 0.1738, 0.2245, 0.8839], ["Hf", 0.8538, 0.9108, 0.7577], ["Hf", 0.7946, 0.4448, 0.8707], ["O", 0.9761, 0.9844, 0.9612], ["Hf", 0.2504, 0.0886, 0.7583], ["O", 0.1711, 0.8414, 0.9623], ["O", 0.5343, 0.1031, 0.8365], ["O", 0.1474, 0.6192, 0.7768], ["Hf", 0.0107, 0.8431, 0.7006], ["O", 0.7166, 0.516, 0.9131], ["O", 0.6831, 0.2492, 0.8889], ["O", 0.5042, 0.1489, 0.7848], ["O", 0.8335, 0.177, 0.6729], ["O", 0.6349, 0.3842, 0.8346], ["O", 0.9515, 0.4794, 0.909], ["N", 0.0583, 0.0201, 0.7327], ["O", 0.1611, 0.3616, 0.9618], ["Ti", 0.4099, 0.4224, 0.7576], ["O", 0.3521, 0.1559, 0.962], ["O", 0.0182, 0.9837, 0.794], ["N", 0.2213, 0.3347, 0.7366], ["O", 0.4894, 0.8695, 0.7252], ["N", 0.2458, 0.5891, 0.7257], ["O", 0.341, 0.6481, 0.6698], ["O", 0.2067, 0.0871, 0.9056], ["O", 0.0822, 0.2185, 0.8454], ["O", 0.3339, 0.1714, 0.669], ["Hf", 0.259, 0.784, 0.7425], ["O", 0.7966, 0.3088, 0.7829], ["O", 0.8066, 0.7471, 0.7262], ["Hf", 0.2975, 0.9946, 0.9329], ["O", 0.8285, 0.6462, 0.9632], ["O", 0.9691, 0.4805, 0.6707], ["Hf", 0.619, 0.0555, 0.8747], ["O", 0.2923, 0.6793, 0.9054], ["O", 0.28, 0.5763, 0.8345], ["N", 0.6595, 0.8163, 0.96], ["O", 0.8238, 0.8076, 0.9102], ["O", 0.9705, 0.0808, 0.9011], ["O", 0.5059, 0.8977, 0.7939], ["Ti", 0.3275, 0.5163, 0.6994], ["O", 0.9675, 0.3228, 0.7249], ["Ti", 0.0735, 0.8606, 0.8152], ["Ti", 0.6856, 0.7149, 0.8738], ["O", 0.0002, 0.0144, 0.6717], ["O", 0.8378, 0.1398, 0.9607], ["Ti", 0.019, 0.9108, 0.8932], ["O", 0.8165, 0.0417, 0.789], ["O", 0.4146, 0.9698, 0.8983], ["O", 0.1353, 0.8237, 0.8991], ["O", 0.5008, 0.5551, 0.725], ["O", 0.4461, 0.8448, 0.8517], ["O", 0.5503, 0.5929, 0.8424], ["Hf", 0.9088, 0.0332, 0.8305], ["O", 0.811, 0.0198, 0.7247], ["O", 0.3436, 0.2994, 0.856], ["Ti", 0.6359, 0.9732, 0.7018], ["O", 0.6604, 0.9584, 0.9118], ["O", 0.6574, 0.8554, 0.672], ["Hf", 0.1525, 0.5, 0.9316], ["O", 0.9515, 0.4763, 0.8421], ["Ti", 0.8355, 0.4865, 0.9406], ["Hf", 0.6517, 0.3154, 0.7566], ["Ti", 0.1071, 0.5482, 0.8162], ["Hf", 0.2639, 0.3797, 0.8214], ["Ti", 0.824, 0.3499, 0.6954], ["O", 0.4765, 0.9594, 0.96], ["O", 0.2843, 0.0369, 0.8347], ["Hf", 0.6846, 0.1189, 0.8018], ["O", 0.0061, 0.5102, 0.9643], ["N", 0.0004, 0.918, 0.8526], ["Hf", 0.4653, 0.1499, 0.6968], ["O", 0.0729, 0.7353, 0.7263], ["O", 0.62, 0.4738, 0.7733], ["O", 0.0978, 0.3775, 0.797], ["O", 0.5209, 0.5084, 0.9629], ["O", 0.5493, 0.6647, 0.9083], ["N", 0.2296, 0.9066, 0.7824], ["N", 0.3361, 0.2671, 0.7934], ["Ti", 0.4373, 0.2268, 0.8268], ["O", 0.836, 0.6817, 0.6706], ["O", 0.5072, 0.0115, 0.6706], ["Ti", 0.8472, 0.0044, 0.9351], ["Ti", 0.512, 0.8155, 0.9361], ["O", 0.1543, 0.8495, 0.6697], ["Hf", 0.505, 0.7284, 0.8172], ["Ti", 0.2779, 0.7949, 0.8775], ["O", 0.6533, 0.1756, 0.7208], ["Ti", 0.3633, 0.9338, 0.8149], ["O", 0.4026, 0.5467, 0.7875], ["O", 0.5074, 0.508, 0.6701], ["O", 0.6973, 0.3369, 0.9626], ["O", 0.1701, 0.3378, 0.6729], ["O", 0.785, 0.1292, 0.8426], ["O", 0.45, 0.2725, 0.7335], ["Hf", 0.6739, 0.5569, 0.7017], ["O", 0.1874, 0.3807, 0.9005], ["O", 0.7819, 0.4651, 0.7238], ["N", 0.6588, 0.3418, 0.6733], ["O", 0.6939, 0.7569, 0.7928], ["Hf", 0.7119, 0.589, 0.8115], ["O", 0.3177, 0.9954, 0.7257], ["O", 0.7951, 0.6365, 0.8593], ["Hf", 0.0231, 0.1729, 0.7061], ["O", 0.7068, 0.8659, 0.8506], ["O", 0.1846, 0.7633, 0.8354], ["O", 0.3347, 0.659, 0.9613]]}, "definitions": "The barrier for holes is the channel's valence edge less the insulator's, and that for electrons is the insulator's conduction edge less the channel's. By our own rule, the glass's valence edge passes over one filled level for every 20 anions, which in oxides usually puts it 0.2 to 0.7 eV under the highest, and with nitrogen can put it further. Its conduction edge passes over up to as many empty levels that are spread over fewer than ten atoms.", "run_times": ["r²SCAN and HSE06 on the channel's crystal (8 atoms): 8 s on 16 vCPUs (Intel Xeon).", "melt, quench and vibrations of the glass with PET-MAD, 6 runs (99 atoms): 1,106 to 1,254 s each on 4 vCPUs (Intel Xeon).", "r²SCAN relaxation of the glass in the DFT code, 6 runs (99 atoms): 275 to 883 s each on 16 vCPUs (AMD EPYC, Intel Xeon).", "levels of the glass in the DFT code, once with HSE06 and twice with dielectric-dependent PBE0, 6 runs (99 atoms): 352 to 771 s each on 16 vCPUs (AMD EPYC).", "melt and quench of the insulator on the channel with PET-MAD, 10 runs (278 atoms): 705 to 2,109 s each on 16 vCPUs (AMD EPYC, Intel Xeon).", "r²SCAN relaxation of the stack in the DFT code, 10 runs (374 atoms): 266 to 608 s each on 16 vCPUs (AMD EPYC)."]}